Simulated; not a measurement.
{"formula": "Y4ZrRh3", "space_group": "I4/mcm", "property": "magnetic ground state among collinear orders", "method": {"name": "r²SCAN", "program": "dft", "known_error": "On metals with no moment on V to Ni or in an f shell in our tests, it told rightly whether a magnet has a net moment or is an antiferromagnet in 4 of 7, gave moments to 7 of 18 that have no magnetic order, and made weak magnets' moments several times too large. Its competing phases and elements may have used any of our builds. Put on one zero, their energies agreed within 0.13 meV per atom in nine of ten, but about one magnetic run in fifty ended in another state."}, "notes": ["The moments are spins alone, and a site's is that within a sphere whose radius is about 0.4 of its atom's shortest bond.", "A label such as Rh2 counts that element's sites, in the structure's order.", "The polarisation is averaged over about 0.1 eV."], "caution": "Some of these results are doubtful; see the notes after them.", "values": {"magnetic_order": "ferromagnetic", "kind_of_order_is_decided_in_this_method": false, "net_moment_μB_per_formula_unit": 0.52, "magnetisation_T": 0.034, "site_moments_μB": {"Zr": 0.09, "Rh2": 0.05}, "spin_polarisation_at_fermi_level_percent": 10, "list_of_orders": [{"order": "parallel spins", "energy_meV_per_magnetic_atom": 0}, {"order": "no moments", "energy_meV_per_magnetic_atom": 2.2}]}, "structure": {"cell": {"a": 10.911, "c": 6.031}, "sites": [["Y", "16k", 0.0818, 0.2122, 0], ["Zr", "4b", 0, 0.5, 0.25], ["Rh", "4a", 0, 0, 0.25], ["Rh", "8h", 0.1476, 0.6476, 0]], "relaxed_in": "r²SCAN", "starting_structure": "a calculated one from the Alexandria database"}, "ground_state": {"method": "r²SCAN", "program": "dft", "energy_above_hull_meV_per_atom": 51}, "notes_on_the_results": {"notes": ["By their coarse meshes of k-points, the list's energies can be several meV off.", "The magnetic order is undecided, since the lowest states are too close to rank with confidence. One of them has no moments, and the values are for another. DFT often gives a metal weak moments that the real one lacks, so this one's may not be real.", "No state is clearly lower than this one, of those found from ten collinear starts. The list's distances and energies, per magnetic atom, are from rougher runs with fewer k-points, on the structure relaxed from parallel spins. With the full k-points, and relaxed only where that promised a gain, the best other state lies 1.3 meV per magnetic atom higher. One rougher run, whose opposed spins are slight within the atomic spheres, ended 0.5 meV per magnetic atom above parallel spins, and isn't counted among the other states. The atoms that count as magnetic here are all of the Zr and 2/3 of the Rh."]}}